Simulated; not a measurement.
{"formula": "Ba2CaRh", "space_group": "Immm", "property": "Bader charges", "method": {"name": "r²SCAN+rVV10, with Bader's analysis of the density", "program": "our DFT code", "known_error": "In our tests on over 100 crystals, our DFT code's and VASP's mean charges of an element differed by 0.01 e in the median, and by about 0.3 e at most, in perchlorates, where our DFT code's match a calculation with all the electrons."}, "notes": ["A Bader charge is not an oxidation state: in a salt it's usually smaller, and in an alloy it also counts how the atoms share the space.", "Our own script averages the atoms' charges, and gives any maximum of the density on a bond between two like atoms of a non-metal or metalloid to those atoms."], "caution": "Some of these results are doubtful; see the notes after them.", "values": {"mean_charges_e": null}, "structure": {"cell": {"a": 4.491, "b": 5.701, "c": 13.022}, "sites": [["Ba", "4i", 0, 0, 0.347], ["Ca", "2a", 0, 0, 0], ["Rh", "2d", 0.5, 0, 0.5]], "relaxed_in": "r²SCAN+rVV10", "starting_structure": "a calculated one from the Alexandria database"}, "ground_state": {"method": "r²SCAN+rVV10", "program": "our DFT code", "energy_above_hull_meV_per_atom": 24, "magnetic_order": "ferromagnetic", "kind_of_order_is_decided_in_this_method": false}, "notes_on_the_results": {"notes": ["A run for this analysis departs from the ground state's: a moment differs by 0.26 μB. So one of the two isn't converged, or they are in different states. For that reason its figures, which follow, don't count as the crystal's values.", "Bader charges, in e, as each element's mean: Ba +0.82, Ca +0.64 and Rh −2.28.", "The atoms' regions have mean volumes, in Å³, of: Ba 40.7, Ca 36.3 and Rh 49.0.", "The remaining notes are on the crystal's structure and ground state.", "The magnetic order is undecided, since no order with opposed spins was tried. DFT often gives a metal weak moments that the real one lacks, so this one's may not be real."]}, "run_times": {"this_property": ["Our DFT code, r²SCAN+rVV10 single point with Bader charges (4 atoms, 1,296 k-points, spin-polarised): 56 s on 16 vCPUs (AMD EPYC)."]}}